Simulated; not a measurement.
{"formula": "FeRh2Pd", "space_group": "R-3m", "property": "plasma frequency and Fermi velocity", "method": {"name": "r²SCAN", "program": "The DFT code and BoltzTraP2 26.3.1", "known_error": "In our tests on 28 metals, its plasma frequencies missed the measured ones by 13% in the median and were mostly too high, most of all in the magnets Fe and FeSn, at 1.7 and 2.6 times the measured."}, "notes": ["BoltzTraP2 interpolated the bands from 338 irreducible k-points. The sums over the Fermi surface are at 300 K, without spin–orbit coupling. The plasma frequency is Drude's, unscreened. All electrons are taken to have one mean free path λ, which isn't calculated. Correlations that make electrons heavier are left out.", "These are the figures of the magnetic order that is given, and can change much with that order.", "The remaining notes are on the crystal's structure and ground state.", "r²SCAN puts the magnetic metals Cr, Fe and Co too low in energy beside many of their compounds, so one that has been made can seem unstable, most of all where that element is among its competing phases.", "r²SCAN can give a metal moments that are too large, or that the real one lacks, and can choose the wrong order."], "values": {"plasma_frequency_eV": 6.04, "rms_fermi_velocity_1e5_m_per_s": 3.85, "resistivity_times_mean_free_path_1e-16_ohm_m2": 6.05, "lowest_plasma_frequency_eV": 4.08, "highest_plasma_frequency_eV": 6.82, "resistivity_times_mean_free_path_along_best_axis_1e-16_ohm_m2": 4.92, "resistivity_times_mean_free_path_along_worst_axis_1e-16_ohm_m2": 11.2, "spin_polarisation_of_current_percent": 14}, "structure": {"cell": {"a": 2.721, "c": 25.948}, "sites": [["Fe", "3a", 0, 0, 0], ["Rh", "6c", 0, 0, 0.2557], ["Pd", "3b", 0, 0, 0.5]], "relaxed_in": "r²SCAN", "starting_structure": "a calculated one from the Alexandria database"}, "ground_state": {"method": "r²SCAN", "program": "dft", "energy_above_hull_meV_per_atom": 111, "magnetic_order": "ferromagnetic"}, "notes_on_the_results": {"notes": ["The plasma frequency is 6.82 eV in the ab plane and 4.08 along c, with a root mean square of 6.04.", "The resistivity times λ is 4.92 × 10⁻¹⁶ Ω m² in the ab plane and 11.2 along c, with a harmonic mean of 6.05.", "The mean plasma frequency is 4.57 eV for the majority spin and 3.96 eV for the minority spin, which add in squares. In these sums the two spins have 0.79 and 0.51 states per eV and atom, with root-mean-square velocities of 3.74 and 4.02 × 10⁵ m/s. With one relaxation time, the current's spin polarisation is 14%, in favour of the majority spin."]}, "run_times": {"this_property": ["r²SCAN single point with band energies, 3 runs (4 atoms, 6,272 k-points, spin-polarised): from 22 s (bands at 320 k-points) to 30 s (bands at 338 k-points) on 16 vCPUs (AMD EPYC), summing to 77 s.", "BoltzTraP2, band interpolation and Boltzmann transport, 2 runs (4 atoms, 18 bands): 21 s (160 irreducible k-points) and 33 s (338 irreducible k-points) on 4 vCPUs (AMD EPYC).", "Together these used 24 vCPU-minutes."]}}